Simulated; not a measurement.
{"formula": "Ag2SnTe2S", "space_group": "Cmc2_1", "property": "infrared spectrum", "method": {"name": "r²SCAN+rVV10, from the harmonic vibrations at Γ and the Born charges, with the response to a field in r²SCAN", "program": "dft", "known_error": "In our tests of r²SCAN on 200 measured infrared and Raman lines of 41 crystals, half of the frequencies were within 1.6% and nine in ten within 7%, soft ones worst, but no intensity was compared with a measurement."}, "notes": ["By symmetry, the optical modes are 8A2, seen in Raman spectra alone; and 9A1 + 7B1 + 9B2, seen in both Raman and infrared spectra.", "Only a few kinds of bond are examined in naming a mode's motion, so it may also stretch others.", "The lines are at their harmonic, transverse frequencies. Stability away from Γ wasn't calculated. Intensities are areas, averaged over directions and for a mole of the formula as it's written. A relative one has the largest as 100, and is null where symmetry forbids the line. Brackets give the direction of the field that is absorbed. Only the main shares of the kinetic energy are given.", "The values leave out spin–orbit coupling.", "The remaining notes are on the crystal's structure and ground state.", "r²SCAN+rVV10 puts Cu's and Ag's filled d levels too high, so such a compound's gap is typically 0.6 to 1.1 eV too narrow, and can close."], "caution": "Some of these results are doubtful; see the notes after them.", "structure": {"cell": {"a": 13.343, "b": 7.507, "c": 7.085}, "sites": [["Ag", "8b", 0.1448, 0.1743, 0], ["Sn", "4a", 0, 0.3425, 0.4975], ["Te", "8b", 0.1694, 0.1762, 0.6142], ["S", "4a", 0, 0.3503, 0.1368]], "relaxed_in": "r²SCAN+rVV10", "starting_structure": "a calculated one from the Alexandria database"}, "values": {"infrared_active_lines": 25, "strongest_line_cm-1": null}, "ground_state": {"method": "r²SCAN+rVV10", "program": "dft", "energy_above_hull_meV_per_atom": 72, "magnetic_order": "none"}, "notes_on_the_results": {"notes": ["In r²SCAN+rVV10 the least direct gap is only 0.26 eV, under our limit of 0.3 eV, below which the response to a field may not be converged. So the spectrum's numbers are only as calculated, and none but the number of lines counts as a value.", "The second strongest line, at 277 cm⁻¹, is 81% as strong as the strongest, so a small error could make them change places.", "The Born charges, as means over directions and each element's atoms, are 1.10 for Ag, 3.20 for Sn, −1.38 for Te and −2.64 for S. A line's dipole needn't follow from the mean Born charges, since their principal values run from −2.01 to −1.03 for Te and from −4.99 to −1.45 for S.", "The highest longitudinal wave lies at 303 cm⁻¹."]}, "run_times": {"this_property": ["r²SCAN+rVV10 finite-difference Γ-point phonons with their ground state (12 atoms, 120 k-points): 5.2 min on 16 vCPUs (AMD EPYC).", "r²SCAN DFPT permittivity and Born charges with their ground state (12 atoms, 120 k-points, further k-points of its own for the field's response): 3.5 min on 16 vCPUs (AMD EPYC).", "Together these used 2.3 vCPU-hours."]}}